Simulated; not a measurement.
{"formula": "LuSc2N3", "space_group": "P-3m1", "property": "refractive index and optical absorption", "method": {"name": "r²SCAN by independent particles, moved to HSE06's gap, without excitons, local fields, phonons or spin–orbit coupling", "program": "dft", "known_error": "In our tests on 54 crystals with direct gaps over 1.2 eV, it missed the refractive index measured below the gap by 3% on average, while Abbe numbers were about a quarter too high, and absorption near the edge was often only half the measured."}, "caution": "The crystal's structure or ground state is in some doubt; see the notes after the results.", "structure": {"cell": {"a": 3.24, "c": 7.928}, "sites": [["Lu", "1a", 0, 0, 0], ["Sc", "2d", "1/3", "2/3", 0.3376], ["N", "1b", 0, 0, 0.5], ["N", "2d", "1/3", "2/3", 0.8256]], "relaxed_in": "r²SCAN", "starting_structure": "a calculated one from the Open Quantum Materials Database"}, "values": {"refractive_index_at_long_wavelengths": 3.0, "electronic_permittivity": 8.98, "refractive_index_at_589_nm": 3.55, "birefringence_at_long_wavelengths": 0.01, "birefringence_at_589_nm": 0.003, "abbe_number": null, "onset_of_direct_absorption_at_1_per_μm_eV": 1.8, "onset_above_band_gap_eV": 0.96, "onset_of_direct_absorption_at_10_per_μm_eV": 1.9, "direct_absorption_at_589_nm_per_μm": 17, "efficiency_of_an_ideal_solar_cell_0.5_μm_thick_by_direct_absorption_percent": 9.6}, "ground_state": {"method": "r²SCAN", "program": "dft", "energy_above_hull_meV_per_atom": 20, "magnetic_order": "none"}, "notes_on_the_results": {"notes": ["Every transition is moved up by 0.72 eV, which makes the least direct gap 1.80 eV, as in HSE06. The band gap in HSE06 is 0.84 eV, and without phonons nothing is absorbed between the two.", "The transition across r²SCAN's least direct gap, at M, is allowed: its Kane energy 2|p|²/m is 4.15 eV, as a mean over polarisations (4.1 across c and 4.2 along c). That is summed over the 2 transitions within about 0.03 eV of the lowest.", "Up to 9 eV, the mean ε₂, smoothed by 0.1 eV, has peaks of 7.0 at 3.7 eV and 7.9 at 7.4 eV.", "Light of 589 nm lies above the direct gap, so the index there is the real part of a complex one, which we haven't tested and which can change fast with the wavelength. The mean index doesn't rise from 656 nm to 486, where it is 3.84 and 3.20, so it has no Abbe number.", "Sunlight (AM1.5G) offers 52.4 mA/cm² above the band gap of 0.84 eV, of which a film 500 nm thick on a mirror, with no reflection at its front, absorbs 19.6 by direct transitions. With only the radiative loss of a perfect absorber with that gap, a film's efficiency would be 9.6%. With so indirect a gap a real film also absorbs with a phonon's help, as silicon does, and could be far more efficient.", "The onsets share the error of HSE06's gap. In our tests on 27 semiconductors to which it gave under 1 eV, HSE06 missed the measured gap by 0.2 eV on average.", "The remaining notes are on the crystal's structure and ground state.", "In r²SCAN, a gap as narrow as this crystal's is often half the real one, or less."]}, "run_times": {"this_property": ["HSE06 single point with band energies (6 atoms, 243 k-points, bands at 1 k-point): 10 s on 16 vCPUs (Intel Xeon).", "r²SCAN single point with independent-particle optics (6 atoms, 605 k-points, 64 bands, k·p interpolation between the k-points): 63 s on 4 vCPUs (Intel Xeon).", "r²SCAN single point with independent-particle optics (6 atoms, 605 k-points, 1 k-point for the optics, 24 empty bands): 19 s on 4 vCPUs (Intel Xeon).", "Together these used 8.1 vCPU-minutes."]}}